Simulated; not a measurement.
{"formula": "Ga4SbAs3", "space_group": "P-43m", "property": "Seebeck coefficient against doping and temperature", "of": {"carriers": "electrons"}, "method": {"name": "Boltzmann equation at a constant relaxation time, on r²SCAN's bands with spin–orbit coupling and without rVV10", "program": "The DFT code and BoltzTraP2 26.3.1", "known_error": "In our tests on 18 doped crystals with gaps under 1 eV in r²SCAN, it missed 76 measured coefficients by 24 μV/K in the median, and nine in ten by under 100."}, "notes": ["BoltzTraP2 interpolated the bands from 83 k-points that symmetry leaves distinct, and misses further points near the edges by about 2 meV.", "The undoped values hang on the gap, and the coefficient above all on the assumption that electrons and holes have the same relaxation time. At 300 K they hold only for a perfect crystal, since a real one's defects can outnumber so few carriers.", "Each mass is that of one parabolic band with as many electrons and the same conductivity or Seebeck coefficient. Those are of the electrons alone, and count the undoped crystal's own among them.", "While one sign of carrier conducts, the coefficient depends on how the relaxation time changes with energy, and not on its length. The second set of values has scattering in proportion to the density of states, which in doped crystals missed measurements by more, nearly always falling short, and sometimes had the wrong sign.", "Doping only moves the Fermi level in the static crystal's bands, which is crude at 10²¹ per cm³. Phonon drag and polarons are left out, and whether the crystal can be so doped or so heated isn't calculated.", "The remaining notes are on the crystal's structure and ground state.", "The ground state's two gaps alone don't show whether spin–orbit coupling has inverted the bands.", "With spin–orbit coupling a gap in r²SCAN+rVV10 is usually too narrow, unless the bands are inverted, so it needn't be nearer the real one than the gap without."], "caution": "Some of these results are doubtful; see the notes after them.", "values": {"net_doping_per_cm3": [1e+18, 1e+19, 1e+20, 1e+21], "seebeck_coefficient_microvolt_per_K": {"300 K": [-122, -45, null, null], "600 K": [-209, -103, -97, null], "900 K": [-188, -175, -140, null]}, "seebeck_coefficient_with_scattering_by_density_of_states_microvolt_per_K": {"300 K": [-61, 0, null, null], "600 K": [-128, -9, 20, null], "900 K": [-147, -39, 27, null]}, "conductivity_over_relaxation_time_1e18_per_ohm_m_s": {"300 K": [0.48, 2.7, null, null], "600 K": [0.4, 2.5, 14, null], "900 K": [0.55, 2.2, 13, null]}, "undoped_seebeck_coefficient_microvolt_per_K": {"300 K": -433, "600 K": -205, "900 K": -136}, "undoped_seebeck_coefficient_with_scattering_by_density_of_states_microvolt_per_K": {"300 K": -551, "600 K": -264, "900 K": -174}, "undoped_conductivity_over_relaxation_time_1e18_per_ohm_m_s": {"300 K": 0.0012, "600 K": 0.084, "900 K": 0.43}, "undoped_carriers_of_each_sign_per_cm3": {"300 K": 1800000000000000.0, "600 K": 1.7e+17, "900 K": 1.2e+18}, "fermi_level_above_the_conduction_band_bottom_eV": {"300 K": [0.07, 0.25, null, null], "600 K": [0.03, 0.22, 0.49, null], "900 K": [0.0, 0.17, 0.45, null]}, "conductivity_mass_in_electron_masses": {"300 K": [0.059, 0.1, null, null], "600 K": [0.073, 0.11, 0.2, null], "900 K": [0.099, 0.13, 0.21, null]}, "seebeck_mass_in_electron_masses": {"300 K": [0.046, 0.069, null, null], "600 K": [0.055, 0.087, 0.37, null], "900 K": [0.082, 0.12, 0.4, null]}, "highest_power_factor_over_relaxation_time_1e10_W_per_m_K2_s": {"300 K": 3.7, "600 K": 14, "900 K": 31}, "doping_at_that_power_factor_per_cm3": {"300 K": 9e+19, "600 K": 1e+20, "900 K": 1e+20}, "seebeck_coefficient_at_that_power_factor_microvolt_per_K": {"300 K": -53, "600 K": -96, "900 K": -132}, "with_a_coefficient_of_at_least_100_microvolt_per_K": {"highest_power_factor_over_relaxation_time_1e10_W_per_m_K2_s": {"300 K": 0.71, "600 K": 12}, "doping_at_that_power_factor_per_cm3": {"300 K": 8e+17, "600 K": 8e+19}, "seebeck_coefficient_at_that_power_factor_microvolt_per_K": {"300 K": -133, "600 K": -100}}, "gap_of_these_bands_eV": 0.35}, "structure": {"cell": {"a": 5.764}, "sites": [["Ga", "4e", 0.2584, 0.2584, 0.2584], ["Sb", "1a", 0, 0, 0], ["As", "3c", 0, 0.5, 0.5]], "relaxed_in": "r²SCAN+rVV10", "starting_structure": "an ordered model of a disordered alloy, made by putting other elements into a structure from the Materials Project or the Crystallography Open Database and relaxing it with the learned potential PET-OMat"}, "ground_state": {"method": "r²SCAN+rVV10", "program": "dft", "energy_above_hull_meV_per_atom": 29, "magnetic_order": "none"}, "notes_on_the_results": {"notes": ["The undoped crystal's own electrons and holes change the coefficient by 10 μV/K or more up to 10¹⁸ per cm³ at 900 K, and the second set's often at heavier doping and lower temperature too. Those values hang on the gap, and on giving electrons and holes the same relaxation time. r²SCAN usually makes a gap too narrow. HSE06 gives these bands a gap of 0.69 eV.", "The bands have a gap of 0.35 eV, against a gap of 0.49 eV without spin–orbit coupling.", "Within 0.3 eV of their bottom, the conduction bands have minima at Γ (one valley).", "A null Seebeck coefficient at one doping is where the Fermi level would lie over 0.5 eV beyond the gap, which wasn't calculated.", "The highest power factor is sought among the dopings of 10¹⁷ to 10²¹ per cm³ that give the coefficient the carriers' own sign, and leave the Fermi level within 0.5 eV of the gap. At 300, 600 and 900 K it is still rising at one of those limits. At 300 and 600 K its coefficient is under 100 μV/K in size, so the carriers' own conduction of heat would leave a poor thermoelectric.", "The remaining notes are on the crystal's structure and ground state.", "In r²SCAN+rVV10, a gap as narrow as this crystal's is often half the real one, or less."]}, "run_times": {"this_property": ["r²SCAN single point, 2 runs (8 atoms): 6 s (54 k-points) and 8 s (256 k-points) on 4 vCPUs (AMD EPYC).", "r²SCAN single point with band energies, 2 runs (8 atoms, 128 k-points): 7 s (bands at 2 k-points) and 14 s (bands at 48 k-points) on 4 vCPUs (AMD EPYC).", "r²SCAN+SOC single point with band energies, 4 runs (8 atoms, 5×5×5 k-mesh): from 7 s (bands at 14 k-points) to 16 s (bands at 44 k-points) on 16 vCPUs (AMD EPYC), summing to 49 s.", "BoltzTraP2, band interpolation and Boltzmann transport (8 atoms, 14 bands, 83 irreducible k-points): 10 s on 4 vCPUs (AMD EPYC).", "BoltzTraP2, band interpolation and search for valleys (8 atoms, 14 bands, 83 irreducible k-points): 8 s on 4 vCPUs (AMD EPYC).", "Together these used 17 vCPU-minutes."]}}